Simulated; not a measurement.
{"formula": "Nb4VS8", "space_group": "P6_3/mmc", "property": "surface energy and work function", "of": {"face": "(1 0 -1 1)", "terminations": ["half a plane of S, with V at 0.23 Å, 2 S at 0.46 Å, 2 S at 1.33 Å and 4 Nb at 1.57 Å beneath it as cut", "half a plane of S, with 2 S at 0.88 Å and 4 Nb at 1.11 Å beneath it as cut"]}, "method": {"name": "r²SCAN on a slab", "program": "dft", "known_error": "In our r²SCAN tests on four faces of Fe and Ni, work functions were 0.25 to 1.0 eV too low, and Fe's mean surface energy matched measurement; other magnets' are untested."}, "notes": ["The slab was started in the crystal's magnetic order, and no other was tried at the face.", "The surface stress is rough: in our test on one face of a metal, it went from 0.8 to 1.9 N/m with the mesh and the thickness.", "The moments are sizes, for each element's outermost atoms, however deep those lie. Each is within a sphere whose radius is about 0.4 of its atom's shortest bond, so a change in that bond at the face changes the value by that alone.", "The cut leaves half of one plane on each side, and a face that ends in a whole plane can have very different values.", "The cut breaks 12.2 Nb–S (2.48 to 2.51 Å), 8.8 Nb–Nb (3.34 to 3.45 Å), 2.2 V–S (2.44 Å) and 1.1 Nb–V (3.06 Å) bonds per nm², for the two new faces together.", "The slab's two sides differ, so its energy and stress are their means, and any pair of numbers is in the order of the terminations.", "The slab is bare and stoichiometric. A learned potential (PET-OMat) chose its cut and starting positions, from which r²SCAN relaxed it, with its middle held. A reconstruction may have been missed, and no other thickness was tried.", "The remaining notes are on the crystal's structure and ground state.", "Without a U, r²SCAN can turn an insulating sulfide or selenide with moments into a metal, as r²SCAN did GaV₄S₈ in our tests, though most such metals had no gap in HSE06 either.", "r²SCAN can give a metal moments that are too large, or that the real one lacks, and can choose the wrong order."], "caution": "Some of these results are doubtful; see the notes after them.", "values": {"mean_surface_energy_J_per_m2": 1.09, "work_function_eV": [5.31, 4.66], "mean_tensile_surface_stress_averaged_over_directions_N_per_m": 1.0, "outer_atoms_move_out_from_slab_middle_A": [{"S": -0.09}, {"S": 0.54}], "moment_within_spheres_of_topmost_atoms_μB": [{"V": 2.33}, {"V": 2.08}], "their_moment_within_spheres_in_the_crystal_μB": [{"V": 1.77}, {"V": 1.77}]}, "structure": {"cell": {"a": 6.685, "c": 12.232}, "sites": [["Nb", "2b", 0, 0, 0.25], ["Nb", "6h", 0.4947, 0.9894, 0.25], ["V", "2a", 0, 0, 0], ["S", "4f", "1/3", "2/3", 0.1208], ["S", "12k", 0.1661, 0.3322, 0.6224]], "relaxed_in": "r²SCAN", "starting_structure": "a calculated one from the Materials Project", "slab": {"atoms": 52, "thickness_A": 10.5, "surface_cell": {"a": 6.68, "b": 13.94, "gamma": 76.1}}}, "ground_state": {"method": "r²SCAN", "program": "dft", "energy_above_hull_meV_per_atom": 0, "magnetic_order": "ferromagnetic", "kind_of_order_is_decided_in_this_method": false}, "notes_on_the_results": {"notes": ["Relaxing forms new Nb–S bonds of 2.40 Å in place of severed ones.", "It moves S atoms by up to 2.3 Å, so the values are of a face that has rearranged, and may no longer end as it was cut.", "Another cut of this face gives 1.27 J/m², as the mean of its two sides.", "The remaining notes are on the crystal's structure and ground state.", "The magnetic order is undecided, since the lowest states are too close to rank with confidence."]}, "run_times": {"this_property": ["The learned potential PET-OMat, first guess at the structure, which DFT may not use (26 atoms): 6 s on 4 vCPUs (AMD EPYC).", "The learned potential PET-OMat, screening and relaxations of candidate slabs, 4 runs: from 66 s (at most 96 atoms, 1 face) to 6.6 min (at most 161 atoms, 9 faces) on 16 vCPUs (AMD EPYC), summing to 11 min.", "r²SCAN relaxation in a fixed cell, 5 runs (spin-polarised, cell with vacuum): from 68 s (26 atoms, 36 k-points, 5 steps) to 12 min (52 atoms, 18 k-points, 18 steps) on 16 vCPUs (AMD EPYC), summing to 22 min.", "r²SCAN single point, 9 runs (spin-polarised): from 76 s (26 atoms, 81 k-points, cell with vacuum) to 4.7 min (52 atoms, 36 k-points, cell with vacuum) on 16 vCPUs (AMD EPYC), summing to 24 min.", "Together these used 15 vCPU-hours.", "These runs were for 5 cuts of its faces together."]}}